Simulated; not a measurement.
{"formula": "Ba4Sc3O10", "space_group": "I4/mmm", "property": "surface energy and work function", "of": {"face": "(0 0 1)", "termination": "O, with Ba at 0.25 Å beneath it as cut"}, "method": {"name": "r²SCAN on a slab", "program": "dft", "known_error": "In our r²SCAN tests on four faces of Fe and Ni, work functions were 0.25 to 1.0 eV too low, and Fe's mean surface energy matched measurement; other magnets' are untested."}, "notes": ["The slab was started in the crystal's magnetic order, and no other was tried at the face.", "The surface stress is rough: in our test on one face of a metal, it went from 0.8 to 1.9 N/m with the mesh and the thickness.", "The moments are sizes, for each element's outermost atoms, however deep those lie. Each is within a sphere whose radius is about 0.4 of its atom's shortest bond, so a change in that bond at the face changes the value by that alone.", "The cut breaks 11.4 Ba–O (2.66 Å) bonds per nm², for the two new faces together.", "The slab is bare and stoichiometric. A learned potential (PET-OMat) chose its cut and starting positions, from which r²SCAN relaxed it. A reconstruction may have been missed, and no other thickness was tried.", "The remaining notes are on the crystal's structure and ground state.", "r²SCAN can give a metal moments that are too large, or that the real one lacks, and can choose the wrong order."], "caution": "The crystal's structure or ground state is in some doubt; see the notes after the results.", "values": {"surface_energy_J_per_m2": 0.5, "work_function_eV": 4.19, "tensile_surface_stress_averaged_over_directions_N_per_m": 1.1, "outer_atoms_move_out_from_slab_middle_A": {"O": -0.01}, "moment_within_spheres_of_topmost_atoms_μB": {"O": 0.48}, "their_moment_within_spheres_in_the_crystal_μB": {"O": 0.31}}, "structure": {"cell": {"a": 4.181, "c": 29.993}, "sites": [["Ba", "4e", 0, 0, 0.2984], ["Ba", "4e", 0, 0, 0.4311], ["Sc", "2a", 0, 0, 0], ["Sc", "4e", 0, 0, 0.1392], ["O", "4c", 0, 0.5, 0], ["O", "4e", 0, 0, 0.0698], ["O", "4e", 0, 0, 0.2098], ["O", "8g", 0, 0.5, 0.1392]], "relaxed_in": "r²SCAN", "starting_structure": "a calculated one from the Alexandria database", "slab": {"atoms": 17, "thickness_A": 15.0, "surface_cell": {"a": 4.18, "b": 4.18, "gamma": 90.0}}}, "ground_state": {"method": "r²SCAN", "program": "dft", "energy_above_hull_meV_per_atom": 91, "magnetic_order": "ferromagnetic", "kind_of_order_is_decided_in_this_method": false}, "notes_on_the_results": {"notes": ["The remaining notes are on the crystal's structure and ground state.", "The magnetic order is undecided, since the lowest states are too close to rank with confidence.", "The crystal's carriers and moments are those of holes in its anions' p bands. A functional without exact exchange spreads such holes too far, and so can a hybrid on the same symmetric structure. A real crystal would probably trap them, on single anions or in bonds between two, and not be a magnetic metal."]}, "run_times": {"this_property": ["The learned potential PET-OMat, first guess at the structure, which DFT may not use (17 atoms): 12 s on 4 vCPUs (AMD EPYC).", "The learned potential PET-OMat, screening and relaxations of candidate slabs, 4 runs: from 48 s (at most 96 atoms, 1 face) to 3.8 min (at most 178 atoms, 3 faces) on 16 vCPUs (AMD EPYC), summing to 8.0 min.", "r²SCAN relaxation in a fixed cell (17 atoms, 81 k-points, spin-polarised, cell with vacuum, 4 steps): 12 s on 16 vCPUs (AMD EPYC).", "r²SCAN single point, 6 runs (spin-polarised): from 23 s (17 atoms, 169 k-points, cell with vacuum) to 9.5 min (51 atoms, 52 k-points, cell with vacuum) on 16 vCPUs (AMD EPYC), summing to 26 min.", "r²SCAN single point, 2 runs (17 atoms, spin-polarised): 84 s (845 k-points) and 2.5 min (832 k-points) on 16 vCPUs.", "r²SCAN relaxation in a fixed cell, 4 runs (51 atoms, 27 k-points, spin-polarised, cell with vacuum): from 4.5 min (6 steps) to 7.3 min (8 steps) on 16 vCPUs (AMD EPYC), summing to 24 min.", "Together these used 17 vCPU-hours.", "These runs were for 5 cuts of its faces together."]}}